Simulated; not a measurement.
{"formula": "TiO", "space_group": "P1", "property": "orbital make-up of the electronic states", "method": {"name": "r²SCAN+U (U = 1.4 eV on Ti), with Löwdin's projections of the states", "program": "our DFT code", "known_error": "In our tests on eleven compounds of Cr to Ni, VASP's U, which acts on other orbitals than our DFT code's, gave the d states 1 to 9 points more of the valence edge, in one made the lowest empty state another band's, and moved the d states' centre up by up to 0.4 eV and the anion's p down by up to 0.6 in the five where those were compared, while another choice of orbitals often changes a share by 10 to 60% of itself."}, "notes": ["Our DFT code projects the states on free atoms' orbitals, made orthogonal by Löwdin's method, and our own script averages over energy, so counts and shares are approximate.", "A shell's centre is the mean energy of the middle 80% of its filled states, over all its element's atoms, and its marks are the means around their 10% and 90% points. Its count includes its share of the bonds, so a formally empty shell has one too.", "What a shell has below the lowest energy that is counted, as in the 2s bands of N, O and F, is left out, so its count can be short.", "Energies are from the Fermi level, and states are counted down to −12 eV. A shell may have gaps between its marks, so its centre is a mean and needn't be a level. Weight in a distant band can pull a mark far out, and the centre too.", "The U lowers the filled states of the shell that it acts on and raises the empty ones, so these figures depend on its size.", "Densities of states are of both spins, and are converged to about 5%, except beside narrow peaks and in dips. Those at the Fermi level are averaged over about 0.1 eV, so beside a steep edge they take in its tail.", "The rest of the states lies in shells that aren't named, such as most elements' outer s, or in no orbital, as between the atoms. Most metals' empty p shells aren't projected on, so their neighbours' counts and shares take in part of that weight.", "The remaining notes are on the crystal's structure and ground state.", "r²SCAN+U can choose the wrong magnetic order, or give one to a crystal that really has none.", "A U can give moments to a compound with one d electron that really has none, as it does the metal SrVO₃, and VO₂, whose ions really pair."], "caution": "The crystal's structure or ground state is in some doubt; see the notes after the results.", "structure": {"cell": {"a": 4.998, "b": 5.416, "c": 5.777, "alpha": 74.74, "beta": 89.94, "gamma": 82.05}, "sites": [["Ti", "1a", 0, 0, 0], ["Ti", "1a", 0.0032, 0.9979, 0.5053], ["Ti", "1a", 0.1023, 0.466, 0.6346], ["Ti", "1a", 0.1008, 0.467, 0.1377], ["Ti", "1a", 0.5373, -0.0008, 0.7481], ["Ti", "1a", 0.5882, 0.4901, 0.3754], ["Ti", "1a", 0.5998, 0.4594, 0.894], ["O", "1a", 0.2036, 0.7292, 0.321], ["O", "1a", 0.2247, 0.7354, 0.8171], ["O", "1a", 0.3044, 0.2152, 0.9453], ["O", "1a", 0.3101, 0.2227, 0.4467], ["O", "1a", 0.7347, 0.7243, 0.5858], ["O", "1a", 0.7382, 0.7316, 0.0545], ["O", "1a", 0.8016, 0.2211, 0.2037]], "relaxed_in": "r²SCAN+U (U = 1.4 eV on Ti)", "starting_structure": "a calculated one from the Open Quantum Materials Database"}, "values": {"filled_shells": {"Ti 3d": {"electrons_per_atom": 2.5, "centre_eV": -2.79, "lower_mark_eV": -7.4, "upper_mark_eV": -0.5}, "O 2p": {"electrons_per_atom": 5.0, "centre_eV": -6.48, "lower_mark_eV": -7.9, "upper_mark_eV": -5.0}}, "states_at_the_fermi_level_per_eV_per_atom": 0.039, "mean_states_per_eV_per_atom_in_ranges_from_the_fermi_level": {"−1.5 to 0 eV": 0.44, "−0.3 to 0 eV": 0.13, "0 to 0.3 eV": 0.078, "0 to 1.5 eV": 0.45}, "shares_at_the_fermi_level_percent": {"Ti 3d": 88, "O 2p": 10, "the rest": 3}, "states_at_the_fermi_level_per_eV_per_atom_of_its_element": {"Ti 3d": 0.068, "O 2p": 0.007}}, "ground_state": {"method": "r²SCAN+U", "program": "our DFT code", "energy_above_hull_meV_per_atom": 96, "magnetic_order": "ferrimagnetic"}, "notes_on_the_results": {"notes": ["Within 1.5 eV of the Fermi level the density of states, per eV and atom and averaged over about 0.1 eV, is highest (0.75) at the upper end of that range. Within 1.5 eV of the Fermi level it is lowest (0.039) at +0.05 eV.", "The remaining notes are on the crystal's structure and ground state.", "Another structure of this formula, one from the Materials Project in space group P-62m, lies 83 meV per atom below the crystal.", "The lowest calculated mixture of competing phases rests on the fitted energy of Ti, with which that metal's compounds are usually off by 0.1 eV for each of its atoms, and seldom by over 0.3. Alloys and other metal-rich compounds of Ti are left out in r²SCAN+U, and one of them might lower the mixture.", "The electrons with a U may settle in several states, and this is the lowest that a search found in this cell.", "The crystal comes out as a metal with its U, which suits insulators: a U favours moments, and an order of charges or orbitals that would open a gap can be missed."]}, "run_times": {"this_property": ["Our DFT code, r²SCAN+U single point with density of states (14 atoms, 7×7×7 k-mesh, 2,028-point k-mesh for the density of states, spin-polarised): 8.8 min on 16 vCPUs (Intel Xeon)."]}}